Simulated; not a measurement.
{"formula": "CaMoO3", "space_group": "P-1", "property": "magnetic ordering temperature, exchange couplings and magnons", "method": {"name": "r²SCAN linear response, with a classical Monte Carlo", "program": "The DFT code and UppASD 6.0.2"}, "notes": ["The spins are turned slightly, with all the electrons free to relax, and the energy is mapped on E = −Σ J e·e over pairs of unit vectors, so a positive J favours parallel spins.", "The magnons are from linear spin-wave theory without anisotropy.", "The response leaves out the U with which the crystal was relaxed.", "The Curie–Weiss temperature is much rougher than an ordering temperature, and can have the wrong sign where couplings compete.", "A coupling's neighbours are the number of such pairs that an atom of its first site has, on average.", "An element's sites are numbered as they come in the structure.", "The remaining notes are on the crystal's structure and ground state.", "The gap in r²SCAN+U may be too narrow, but a U on Mo or W can also open a gap in a crystal that is really a metal.", "r²SCAN+U can choose the wrong magnetic order, or give one to a crystal that really has none."], "caution": "Some of these results are doubtful; see the notes after them.", "structure": {"cell": {"a": 5.436, "b": 5.628, "c": 7.87, "alpha": 89.78, "beta": 89.83, "gamma": 88.64}, "sites": [["Ca", "2i", 0.004, 0.5478, 0.2513], ["Ca", "2i", 0.4813, 0.0569, 0.2499], ["Mo", "1a", 0, 0, 0], ["Mo", "1b", 0, 0, 0.5], ["Mo", "1e", 0.5, 0.5, 0], ["Mo", "1h", 0.5, 0.5, 0.5], ["O", "2i", 0.102, 0.0376, 0.7547], ["O", "2i", 0.1924, 0.2905, 0.0524], ["O", "2i", 0.195, 0.2906, 0.4503], ["O", "2i", 0.2871, 0.8069, 0.046], ["O", "2i", 0.2978, 0.7947, 0.4474], ["O", "2i", 0.4074, 0.5384, 0.7438]], "relaxed_in": "r²SCAN+U (U = 2.7 eV on Mo)", "starting_structure": "a calculated one from the Materials Project"}, "values": {"neel_temperature_K": 330, "mean_field_temperature_K": 427, "curie_weiss_temperature_K": -194, "model_keeps_the_order": true, "magnon_bandwidth_meV": 169, "fastest_magnon_speed_km_per_s": 41, "mean_spins_with_what_they_induce_μB": {"Mo1": 1.04, "Mo2": 1.71, "Mo3": 2.33, "Mo4": 1.67}, "chief_couplings": [{"pair": "Mo1–Mo3", "distance_Å": 3.87, "neighbours": 2, "spins": "parallel", "J_meV": 11.4}, {"pair": "Mo1–Mo3", "distance_Å": 3.96, "neighbours": 2, "spins": "opposed", "J_meV": -8.0}, {"pair": "Mo2–Mo4", "distance_Å": 3.87, "neighbours": 2, "spins": "parallel", "J_meV": 13.9}, {"pair": "Mo2–Mo4", "distance_Å": 3.96, "neighbours": 2, "spins": "opposed", "J_meV": -4.8}, {"pair": "Mo1–Mo2", "distance_Å": 3.93, "neighbours": 2, "spins": "opposed", "J_meV": -1.7}, {"pair": "Mo3–Mo4", "distance_Å": 3.93, "neighbours": 2, "spins": "opposed", "J_meV": -18.0}, {"pair": "Mo2–Mo3", "distance_Å": 5.52, "neighbours": 4, "spins": "opposed", "J_meV": -8.4}, {"pair": "Mo4–Mo4", "distance_Å": 5.63, "neighbours": 2, "spins": "opposed", "J_meV": -12.5}]}, "measured": ["Measurements find no magnetic order (for the crystal whose published structure has space group Pnma; quoted by Bakradze and Kuzmin, Materials, 2022)."], "ground_state": {"method": "r²SCAN+U", "program": "dft", "energy_above_hull_meV_per_atom": 0, "magnetic_order": "antiferromagnetic"}, "notes_on_the_results": {"notes": ["In this calculation it is an insulator, with a gap of 0.27 eV. That is judged on a k-mesh, between whose points so narrow a gap may close.", "All of one atom's couplings add up to: Mo1 +51.7, Mo2 +86.9, Mo3 +143, Mo4 +121 meV. In such a sum each counts as positive where it favours this order. The model fades them out between 7 and 14 Å, and each sum is of the faded ones, though the chief couplings are given whole. Couplings that aren't listed change these sums markedly. In the model, parallel spins lie 68 meV per spin above this order, with the structure held.", "In the model this order is stable against every small turn, so no spiral, canting or other order lies lower.", "The response is on a k-mesh of 54 points, with a smearing of 0.05 eV.", "Moments on 4d and 5d elements, here Mo, often shrink when they're turned far, which this model leaves out.", "With the same couplings, quantum spins that all had one S would have mean-field and Curie–Weiss temperatures (S + 1)/S times as large as these classical ones. But the model's moments differ in size, and if the real spins do too, no such factor holds."]}, "run_times": {"this_property": ["r²SCAN single point (40 atoms, 36 k-points, spin-polarised, light settings): 43 s on 16 vCPUs (AMD EPYC).", "r²SCAN single point with exchange couplings (40 atoms, 54 k-points, spin-polarised): 12 min on 16 vCPUs (Intel Xeon).", "UppASD, classical Heisenberg Monte Carlo temperature scan with the model's ground state and spin waves (8 spins and 728 couplings per cell, supercells of some thousands of spins): 3.0 min on 2 vCPUs (AMD EPYC).", "Together these used 3.4 vCPU-hours."]}}